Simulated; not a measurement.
{"formula": "Dy2Rh3Si5", "space_group": "C2/c", "property": "relaxed structure and formation energy", "method": {"name": "r²SCAN", "program": "our DFT code", "known_error": "On compounds of trivalent lanthanides with 4f in the core in our tests, it missed measured volumes by 1.5% and five formation enthalpies by 0.1 eV per atom on average. Its competing phases and elements may have used any of our builds. Put on one zero, their energies agreed within 0.13 meV per atom in nine of ten, but about one magnetic run in fifty ended in another state."}, "notes": ["A learned potential took the relaxation's first steps, and DFT finished it. No distortion of lower symmetry was looked for, except any that an order of spins or orbitals brings, so the crystal may be unstable against one.", "The hull is built from a list of measured and predicted phases of these elements, in the same method. Most of those were relaxed by a learned potential and then loosely by DFT, which in a few left the potential's cell as it was.", "The states at the Fermi level are averaged over about 0.1 eV.", "A label such as Rh1 counts that element's sites, in the structure's order.", "The formation energy is relative to hcp Dy (taken without spin, though weak 5d moments would lower that metal by about 20 meV per atom in r²SCAN with 4f frozen), fcc Rh and diamond Si.", "Dy is calculated as trivalent, with its 4f electrons held in the core, so their moment and levels are left out. Its PAW file is pslibrary's, regenerated with an added f projector that was set by agreement with VASP.", "Holding 4f in the core leaves false steps in formation energy from one lanthanide to the next. The energy above the hull mostly cancels these steps. A frozen 4f shell overstates the lanthanides' contraction."], "structure": {"cell": {"a": 11.056, "b": 11.754, "c": 5.654, "beta": 118.2}, "sites": [["Dy", "8f", 0.2325, 0.1341, 0.2382], ["Rh", "4e", 0, 0.5021, 0.25], ["Rh", "8f", 0.1009, 0.1396, 0.6264], ["Si", "4e", 0, 0.0116, 0.25], ["Si", "4e", 0, 0.2759, 0.25], ["Si", "4e", 0, 0.7109, 0.25], ["Si", "8f", 0.1614, 0.3955, 0.1609]], "relaxed_in": "r²SCAN", "before_relaxation": {"source": "a calculated one from the Materials Project", "space_group": "C2/c", "cell": {"a": 11.058, "b": 11.76, "c": 5.653, "beta": 118.11}, "sites": [["Dy", "8f", 0.2325, 0.1338, 0.2386], ["Rh", "4e", 0, 0.5022, 0.25], ["Rh", "8f", 0.1008, 0.1396, 0.6267], ["Si", "4e", 0, 0.0117, 0.25], ["Si", "4e", 0, 0.2761, 0.25], ["Si", "4e", 0, 0.7107, 0.25], ["Si", "8f", 0.1615, 0.3956, 0.1609]]}}, "values": {"formation_energy_eV_per_atom": -1.037, "energy_above_hull_meV_per_atom": 0, "band_gap_eV": 0.0, "states_at_fermi_level_per_eV_per_atom": 0.37, "unenhanced_sommerfeld_coefficient_mJ_per_K2_per_mol_of_atoms": 0.88, "density_g_per_cm3": 7.94, "volume_Å3_per_atom": 16.19, "magnetic_order_without_4f_moments": "none", "dimensions_of_bonding": 3, "is_polar": false, "nearest_neighbours_Å": {"Rh–Si": 2.35, "Dy–Si": 2.97}, "neighbours": {"Dy": "10 Si at 2.97 to 3.29 Å and 7 Rh at 3.05 to 3.46 Å", "Rh1": "6 Si at 2.42 to 2.66 Å, 2 Rh at 2.83 Å and 4 Dy (2 at 3.31 and 2 at 3.40 Å)", "Rh2": "5 Si at 2.35 to 2.47 Å, 4 Dy at 3.05 to 3.26 Å and 1 Rh at 3.14 Å", "Si1": "4 Rh (2 at 2.37 and 2 at 2.41 Å), 3 Si (2 at 2.84 and 1 at 3.11 Å) and 4 Dy (2 at 2.97 and 2 at 3.23 Å)", "Si2": "3 Rh (2 at 2.47 and 1 at 2.66 Å), 4 Si (2 at 2.50 and 2 at 2.83 Å) and 4 Dy (2 at 3.09 and 2 at 3.19 Å) [1 more Si at 3.11 Å]", "Si3": "3 Rh (2 at 2.36 and 1 at 2.45 Å), 4 Si (2 at 2.50 and 2 at 2.83 Å) and 4 Dy (2 at 3.06 and 2 at 3.29 Å)", "Si4": "3 Rh (1 at 2.35, 1 at 2.42 and 1 at 2.47 Å), 2 Si at 2.50 Å and 4 Dy at 2.99 to 3.15 Å"}, "shortest_distances_of_other_pairs_Å": {"Dy–Dy": 3.91}, "lowest_mixture_of_other_formulas": [{"formula": "DyRhSi3", "space_group": "I4mm", "share_of_atoms": 0.5, "formation_energy_eV_per_atom": -0.81, "structure_is_by_analogy": true}, {"formula": "DyRh2Si2", "space_group": "I4/mmm", "share_of_atoms": 0.5, "formation_energy_eV_per_atom": -1.202, "structure_is_from": "the Materials Project"}], "energy_above_that_mixture_meV_per_atom": -30}, "notes_on_the_results": {"notes": ["Another structure of this formula, one from the Materials Project in space group Ibam, lies 2 meV per atom above the crystal, which counts as a tie, and has nearly the same volume.", "The relaxed crystal is itself among the listed phases, one from the Materials Project, and the Materials Project or the COD lists a sample in its space group.", "No lower state came from starting with parallel or opposed spins."]}, "run_times": {"relaxation_and_ground_state": ["The learned potential PET-OMat, first guess at the structure, which DFT may not use (20 atoms): 10 s on 4 vCPUs (AMD EPYC).", "Our DFT code, r²SCAN single point (20 atoms, 32 k-points, spin-polarised): 26 s on 4 vCPUs (AMD EPYC).", "Our DFT code, r²SCAN single point, 12 runs: from 7 s (20 atoms, 120 k-points, light settings) to 44 s (40 atoms, 72 k-points, spin-polarised, light settings) on 16 vCPUs (AMD EPYC), summing to 4.5 min.", "Our DFT code, r²SCAN relaxation (20 atoms, 144 k-points, 8 steps): 32 s on 16 vCPUs (AMD EPYC).", "Our DFT code, r²SCAN single point with band energies (20 atoms, 144 k-points, bands at 217 k-points): 36 s on 16 vCPUs (AMD EPYC).", "Together these used 93 vCPU-minutes."]}}